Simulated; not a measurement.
{"formula": "WO(PO4)", "space_group": "Pna2_1", "property": "phonon spectrum", "method": {"name": "harmonic phonons by finite displacements in r²SCAN+U", "program": "Our DFT code for the forces and phonopy 4.13 for the interpolation, with our own scripts for the force constants and sums", "known_error": "In our tests of r²SCAN, 11 of 136 crystals with a measured structure had an imaginary mode, and in 7 crystals whose lowest mode was at 20i to 73i cm⁻¹, VASP's lay within 9 cm⁻¹ of it."}, "notes": ["The force constants are from frozen waves at 8 distinct wavevectors, on a superlattice that is at least 10 Å across.", "The LO–TO splitting is from Born charges and ε∞ found by perturbation theory in our DFT code with PBEsol+U, on the crystal as relaxed in PBEsol+U, with a U of 6.2 eV on W, so the longitudinal modes and the highest frequency are less sure than the rest.", "The zone's boundary is listed only where a wave doubles the cell.", "A negative frequency is an imaginary one.", "Wavevectors q are in the reciprocal axes of the conventional cell.", "The values leave out spin–orbit coupling.", "The remaining notes are on the crystal's structure and ground state.", "A real form can lie above another if it is made at high pressure or temperature. DFT can also misrank two forms, as r²SCAN puts rutile above anatase, and hcp Co above bcc.", "The gap in r²SCAN+U may be too narrow, but a U on Mo or W can also open a gap in a crystal that is really a metal.", "The magnetic orders were compared without spin–orbit coupling, which is strong on W, and can change which is lowest.", "r²SCAN+U can choose the wrong magnetic order, or give one to a crystal that really has none.", "A U can give moments to a compound with one d electron that really has none, as it does the metal SrVO₃, and VO₂, whose ions really pair."], "caution": "Some of these results are doubtful; see the notes after them.", "values": {"has_imaginary_modes": true, "most_imaginary_frequency_cm-1": -24, "most_imaginary_at": "q = (0, 1/2, 1/2)", "highest_frequency_cm-1": 1259, "optical_frequencies_at_gamma_cm-1": [12, 28, 58, 87, 107, 110, 119, 134, 140, 142, 155, 162, 166, 189, 198, 198, 199, 203, 206, 224, 227, 229, 233, 234, 242, 253, 265, 266, 275, 280, 289, 289, 293, 294, 315, 326, 348, 352, 360, 368, 372, 380, 389, 393, 402, 417, 419, 436, 444, 565, 572, 577, 580, 585, 586, 590, 591, 592, 598, 602, 610, 750, 751, 858, 871, 979, 983, 989, 995, 1058, 1060, 1060, 1060, 1064, 1107, 1109, 1114, 1125, 1129, 1138, 1258], "frequencies_at_zone_boundary_cm-1": {"q = (0, 1/2, 1/2)": [-24, -24, 71, 71, 85, 85, 102, 102, 124, 124, 134, 134, 170, 170, 186, 186, 197, 197, 214, 214, 233, 233, 235, 235, 240, 240, 243, 243, 259, 259, 269, 269, 297, 297, 303, 303, 331, 331, 342, 342, 355, 355, 366, 366, 387, 387, 394, 394, 405, 405, 413, 413, 568, 568, 570, 570, 588, 588, 591, 591, 610, 610, 611, 611, 808, 808, 811, 811, 1011, 1011, 1035, 1035, 1059, 1059, 1062, 1062, 1095, 1095, 1117, 1117, 1142, 1142, 1159, 1159], "q = (1/2, 1/2, 0)": [24, 24, 64, 64, 70, 70, 99, 99, 102, 102, 125, 125, 141, 141, 151, 151, 186, 186, 188, 188, 211, 211, 218, 218, 238, 238, 251, 251, 264, 264, 266, 266, 275, 275, 306, 306, 308, 308, 345, 345, 353, 353, 376, 376, 396, 396, 407, 407, 409, 409, 433, 433, 566, 566, 576, 576, 588, 588, 592, 592, 604, 604, 605, 605, 753, 753, 879, 879, 984, 984, 991, 991, 1057, 1057, 1063, 1063, 1091, 1091, 1116, 1116, 1132, 1132, 1248, 1248], "q = (1/2, 0, 0)": [36, 36, 42, 42, 70, 70, 82, 82, 93, 93, 130, 130, 155, 155, 174, 174, 190, 190, 198, 198, 209, 209, 223, 223, 229, 229, 243, 243, 251, 251, 272, 272, 281, 281, 301, 301, 314, 314, 336, 336, 362, 362, 371, 371, 398, 398, 402, 402, 421, 421, 443, 443, 569, 569, 580, 580, 585, 585, 588, 588, 596, 596, 608, 608, 750, 750, 871, 871, 980, 980, 993, 993, 1059, 1059, 1063, 1063, 1104, 1104, 1115, 1115, 1133, 1133, 1256, 1256], "q = (0, 1/2, 0)": [42, 42, 53, 53, 73, 73, 87, 87, 108, 108, 112, 112, 146, 146, 161, 161, 173, 173, 197, 197, 210, 210, 221, 221, 239, 239, 254, 254, 259, 259, 269, 269, 277, 277, 300, 300, 306, 306, 340, 340, 362, 362, 382, 382, 394, 394, 405, 405, 409, 409, 433, 433, 562, 562, 579, 579, 588, 588, 592, 592, 603, 603, 605, 605, 753, 753, 880, 880, 984, 984, 991, 991, 1060, 1060, 1063, 1063, 1093, 1093, 1119, 1119, 1127, 1127, 1248, 1248], "q = (1/2, 1/2, 1/2)": [53, 53, 68, 68, 84, 84, 88, 88, 132, 132, 132, 132, 157, 157, 180, 180, 201, 201, 218, 218, 229, 229, 239, 239, 245, 245, 246, 246, 257, 257, 270, 270, 296, 296, 303, 303, 334, 334, 337, 337, 359, 359, 367, 367, 389, 389, 389, 389, 406, 406, 411, 411, 569, 569, 569, 569, 590, 590, 592, 592, 610, 610, 610, 610, 809, 809, 811, 811, 1012, 1012, 1033, 1033, 1059, 1059, 1062, 1062, 1096, 1096, 1117, 1117, 1148, 1148, 1153, 1153], "q = (1/2, 0, 1/2)": [53, 53, 53, 53, 96, 96, 96, 96, 132, 132, 132, 132, 154, 154, 154, 154, 206, 206, 206, 206, 235, 235, 235, 235, 254, 254, 254, 254, 264, 264, 264, 264, 305, 305, 305, 305, 340, 340, 340, 340, 358, 358, 358, 358, 384, 384, 384, 384, 415, 415, 415, 415, 568, 568, 568, 568, 594, 594, 594, 594, 604, 604, 604, 604, 812, 812, 812, 812, 1022, 1022, 1022, 1022, 1060, 1060, 1060, 1060, 1113, 1113, 1113, 1113, 1154, 1154, 1154, 1154], "q = (0, 0, 1/2)": [54, 54, 55, 55, 98, 98, 100, 100, 130, 130, 142, 142, 146, 146, 153, 153, 199, 199, 209, 209, 228, 228, 238, 238, 253, 253, 262, 262, 266, 266, 266, 266, 297, 297, 310, 310, 337, 337, 347, 347, 352, 352, 355, 355, 379, 379, 393, 393, 413, 413, 416, 416, 567, 567, 570, 570, 593, 593, 596, 596, 602, 602, 606, 606, 811, 811, 813, 813, 1018, 1018, 1027, 1027, 1059, 1059, 1061, 1061, 1109, 1109, 1117, 1117, 1143, 1143, 1163, 1163]}, "dispersion_cm-1": {"(ζ, 0, 0)": {"ζ = 0": [0, 0, 0, 12, 33, 58, 88, 107, 110, 119, 134, 140, 142, 155, 162, 166, 189, 198, 198, 199, 206, 206, 224, 227, 229, 233, 234, 242, 253, 265, 266, 276, 280, 289, 289, 293, 315, 318, 326, 348, 360, 368, 369, 372, 389, 393, 402, 414, 417, 419, 442, 444, 566, 572, 577, 580, 585, 586, 590, 591, 592, 598, 602, 611, 750, 751, 871, 873, 979, 983, 989, 995, 1058, 1060, 1060, 1064, 1104, 1109, 1114, 1118, 1125, 1138, 1244, 1258], "ζ = 1/8*": [-11, 11, 22, 28, 36, 57, 86, 105, 106, 119, 131, 136, 146, 156, 162, 170, 188, 193, 198, 200, 208, 209, 221, 226, 231, 234, 235, 241, 252, 263, 266, 275, 279, 288, 290, 296, 315, 316, 327, 347, 360, 368, 368, 372, 390, 394, 402, 412, 418, 420, 442, 444, 566, 572, 577, 580, 585, 586, 589, 592, 592, 598, 603, 611, 750, 751, 871, 873, 979, 982, 990, 995, 1058, 1060, 1061, 1064, 1104, 1108, 1114, 1118, 1126, 1138, 1245, 1258], "ζ = 1/4*": [12, 22, 35, 43, 47, 55, 83, 97, 101, 115, 128, 133, 150, 157, 163, 178, 187, 189, 197, 200, 206, 215, 219, 225, 231, 233, 238, 241, 251, 260, 268, 274, 279, 286, 292, 302, 312, 316, 330, 344, 360, 367, 369, 371, 392, 396, 401, 409, 420, 420, 442, 444, 567, 571, 578, 580, 585, 587, 588, 590, 594, 597, 605, 610, 750, 751, 870, 872, 979, 982, 991, 995, 1058, 1060, 1061, 1064, 1104, 1106, 1114, 1117, 1129, 1137, 1248, 1259], "ζ = 1/2": [36, 36, 42, 42, 70, 70, 82, 82, 93, 93, 130, 130, 155, 155, 174, 174, 190, 190, 198, 198, 209, 209, 223, 223, 229, 229, 243, 243, 251, 251, 272, 272, 281, 281, 301, 301, 314, 314, 336, 336, 362, 362, 371, 371, 398, 398, 402, 402, 421, 421, 443, 443, 569, 569, 580, 580, 585, 585, 588, 588, 596, 596, 608, 608, 750, 750, 871, 871, 980, 980, 993, 993, 1059, 1059, 1063, 1063, 1104, 1104, 1115, 1115, 1133, 1133, 1256, 1256]}, "(0, ζ, 0)": {"ζ = 0": [0, 0, 0, 12, 28, 58, 87, 107, 110, 119, 134, 140, 142, 157, 162, 166, 189, 198, 198, 203, 203, 206, 224, 227, 233, 234, 236, 242, 253, 266, 266, 275, 280, 289, 293, 294, 315, 326, 340, 348, 351, 360, 372, 375, 380, 393, 402, 407, 417, 419, 436, 444, 565, 576, 577, 580, 585, 586, 590, 591, 594, 598, 602, 610, 750, 751, 858, 921, 979, 983, 989, 995, 1058, 1060, 1060, 1060, 1088, 1107, 1114, 1123, 1129, 1138, 1228, 1258], "ζ = 5/24*": [-34, -21, 39, 45, 46, 73, 96, 102, 115, 119, 122, 127, 133, 146, 164, 172, 185, 187, 194, 200, 204, 207, 218, 226, 233, 242, 245, 248, 254, 263, 267, 275, 279, 281, 295, 302, 311, 318, 338, 341, 358, 360, 374, 380, 387, 394, 402, 404, 415, 417, 435, 440, 564, 566, 576, 580, 584, 591, 591, 591, 596, 599, 604, 613, 751, 752, 863, 908, 982, 983, 989, 995, 1056, 1060, 1061, 1063, 1090, 1103, 1118, 1122, 1126, 1135, 1235, 1253], "ζ = 1/4*": [-33, -22, 46, 50, 53, 76, 91, 105, 113, 115, 122, 126, 131, 145, 164, 172, 181, 185, 193, 199, 206, 209, 217, 225, 234, 243, 247, 249, 255, 263, 269, 274, 278, 279, 295, 303, 310, 315, 337, 342, 359, 360, 375, 382, 389, 394, 402, 404, 414, 416, 434, 439, 564, 565, 576, 580, 585, 590, 591, 593, 596, 599, 605, 613, 751, 752, 864, 903, 983, 983, 989, 994, 1056, 1060, 1062, 1063, 1091, 1101, 1119, 1121, 1125, 1134, 1238, 1252], "ζ = 1/2": [42, 42, 53, 53, 73, 73, 87, 87, 108, 108, 112, 112, 146, 146, 161, 161, 173, 173, 197, 197, 210, 210, 221, 221, 239, 239, 254, 254, 259, 259, 269, 269, 277, 277, 300, 300, 306, 306, 340, 340, 362, 362, 382, 382, 394, 394, 405, 405, 409, 409, 433, 433, 562, 562, 579, 579, 588, 588, 592, 592, 603, 603, 605, 605, 753, 753, 880, 880, 984, 984, 991, 991, 1060, 1060, 1063, 1063, 1093, 1093, 1119, 1119, 1127, 1127, 1248, 1248]}, "(0, 0, ζ)": {"ζ = 0": [0, 0, 0, 12, 28, 58, 87, 107, 110, 119, 134, 140, 142, 155, 163, 166, 189, 198, 198, 199, 203, 206, 224, 227, 229, 234, 242, 250, 265, 266, 266, 275, 289, 289, 292, 294, 315, 320, 338, 348, 351, 362, 369, 372, 380, 389, 393, 402, 419, 419, 436, 444, 565, 572, 578, 580, 585, 586, 590, 591, 592, 598, 602, 610, 751, 797, 858, 871, 983, 989, 995, 1041, 1058, 1060, 1060, 1064, 1107, 1109, 1114, 1125, 1129, 1131, 1161, 1258], "ζ = 1/4*": [-13, 15, 54, 63, 75, 99, 100, 106, 110, 117, 123, 132, 161, 162, 167, 178, 188, 193, 200, 208, 210, 216, 223, 223, 246, 246, 246, 252, 259, 266, 270, 274, 297, 305, 305, 306, 316, 321, 337, 342, 348, 362, 365, 371, 376, 381, 397, 398, 412, 416, 427, 435, 558, 566, 576, 578, 588, 588, 593, 595, 600, 603, 606, 606, 775, 798, 843, 844, 1002, 1006, 1008, 1039, 1058, 1060, 1062, 1062, 1108, 1112, 1112, 1128, 1134, 1136, 1154, 1213], "ζ = 1/2": [54, 54, 55, 55, 98, 98, 100, 100, 130, 130, 142, 142, 146, 146, 153, 153, 199, 199, 209, 209, 228, 228, 238, 238, 253, 253, 262, 262, 266, 266, 266, 266, 297, 297, 310, 310, 337, 337, 347, 347, 352, 352, 355, 355, 379, 379, 393, 393, 413, 413, 416, 416, 567, 567, 570, 570, 593, 593, 596, 596, 602, 602, 606, 606, 811, 811, 813, 813, 1018, 1018, 1027, 1027, 1059, 1059, 1061, 1061, 1109, 1109, 1117, 1117, 1143, 1143, 1163, 1163]}}, "density_of_states": {"bin_width_cm-1": 100, "percent_of_modes": [8, 14, 18, 16, 6, 10, 4, 2, 3, 2, 9, 8, 1], "percent_imaginary": 0.7}, "mean_frequency_cm-1": null, "zero_point_energy_meV_per_atom": null, "vibrational_entropy_J_per_K_mol_atoms": null, "isochoric_heat_capacity_J_per_K_mol_atoms": null}, "structure": {"cell": {"a": 11.301, "b": 6.602, "c": 5.256}, "sites": [["W", "4a", 0.0614, 0.1677, 0], ["P", "4a", 0.1558, 0.47, 0.4925], ["O", "4a", 0.0073, 0.0212, 0.3052], ["O", "4a", 0.0868, 0.667, 0.5157], ["O", "4a", 0.119, 0.3219, 0.7007], ["O", "4a", 0.1328, 0.3709, 0.2321], ["O", "4a", 0.213, 0.0133, 1.0199]], "relaxed_in": "r²SCAN+U (U = 3 eV on W)", "starting_structure": "a measured one from the Crystallography Open Database"}, "ground_state": {"method": "r²SCAN+U", "program": "our DFT code", "energy_above_hull_meV_per_atom": 6, "magnetic_order": "ferromagnetic"}, "notes_on_the_results": {"notes": ["There are imaginary modes at 1 of the 8 wavevectors that were calculated. The lowest calculated mode is 24i cm⁻¹ at q = (0, 1/2, 1/2). It has 78% of its kinetic energy on O and 22% on W. O moves furthest. So the crystal would probably distort at 0 K, unless zero-point motion prevents it. Heat can make such a structure stable, which harmonic phonons can't show. The interpolation between the waves goes down to 34i cm⁻¹, which may be its own error.", "The optical frequencies at Γ are without the shift of the longitudinal modes, which takes none above the highest.", "The sums over the modes don't count as values, since they need every mode to be real. With every imaginary mode, which is 0.7% of all, taken as a real one of the same size, the sums over the zone give a mean frequency of 480 cm⁻¹, a zero-point energy of 89.2 meV per atom, and at 298 K an entropy of 17.7 and a heat capacity of 16.5 J/(K·mol of atoms). The lowest gap in the spectrum runs from 444 to 558 cm⁻¹.", "The forces are those of its calculated ferromagnetic order at 0 K.", "The dispersion's lines are in the reciprocal axes of the conventional cell, and run from Γ up to the wave that doubles the primitive cell. A point with * is interpolated, which is least sure for the lowest branches, and can make a real mode imaginary. At ζ = 0 the longitudinal modes have their shift for that direction. A mode with * that lies below the lowest calculated one may be the interpolation's own error. Here the interpolation may well make the lowest modes too soft.", "The remaining notes are on the crystal's structure and ground state.", "The crystal lies 6 meV per atom above another structure of this formula, one from the Materials Project in space group P2_12_12_1."]}, "run_times": {"this_property": ["Our DFT code, r²SCAN+U single point, 190 runs (spin-polarised): from 54 s (28 atoms, 128 k-points) to 6.0 min (56 atoms, 64 k-points) on 16 vCPUs, summing to 8.1 h.", "Our DFT code, PBEsol+U single point, 2 runs (28 atoms, 24 k-points, spin-polarised): 31 to 34 s each on 4 vCPUs (AMD EPYC).", "Our DFT code, PBEsol+U single point (28 atoms, 108 k-points, spin-polarised): 28 s on 16 vCPUs (AMD EPYC).", "Our DFT code, PBEsol+U search for the lowest filling of the orbitals (28 atoms, 8 k-points, spin-polarised, light settings): 1.9 min on 4 vCPUs (AMD EPYC).", "Our DFT code, PBEsol+U relaxation (28 atoms, 24 k-points, spin-polarised, 6 steps): 23 s on 16 vCPUs (AMD EPYC).", "Our DFT code, PBEsol+U single point with band energies, 3 runs (28 atoms, 108 k-points, spin-polarised): from 32 s (bands at 18 k-points) to 53 s (bands at 64 k-points) on 16 vCPUs (AMD EPYC), summing to 2.1 min.", "Our DFT code, PBEsol+U DFPT permittivity and Born charges with their ground state (28 atoms, 40 k-points, 144-point k-mesh for the field's response in a reduced basis, spin-polarised): 5.9 min on 16 vCPUs (AMD EPYC).", "phonopy, phonon spectrum and thermal properties from given force constants (28 atoms): 8 s on 4 vCPUs (Intel Xeon).", "phonopy, phonon density of states from given force constants (28 atoms): 3 s on 4 vCPUs (Intel Xeon).", "phonopy, phonon dispersion from given force constants (28 atoms): 2 s on 4 vCPUs (Intel Xeon).", "Together these used 132 vCPU-hours."]}}